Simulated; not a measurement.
{"formula": "Zr3CoSi3", "space_group": "C2/m", "property": "relaxed structure and formation energy", "method": {"name": "r²SCAN", "program": "dft", "known_error": "On magnetic metals in our tests, it missed measured formation enthalpies by 0.08 eV per atom and volumes by 2% on average. Its competing phases and elements may have used any of our builds. Put on one zero, their energies agreed within 0.13 meV per atom in nine of ten, but about one magnetic run in fifty ended in another state."}, "notes": ["A learned potential took the relaxation's first steps, and DFT finished it. No distortion of lower symmetry was looked for, except any that an order of spins or orbitals brings, so the crystal may be unstable against one.", "The hull is built from a list of measured and predicted phases of these elements, in the same method. Most of those were relaxed by a learned potential and then loosely by DFT, which in a few left the potential's cell as it was.", "In our tests the cohesive energies of 22 transition metals missed by 0.4 eV per atom on average, and a compound carries its elements' errors in proportion.", "The states at the Fermi level are averaged over about 0.1 eV.", "A label such as Zr1 counts that element's sites, in the structure's order.", "The formation energy is relative to ω-Zr (lower in r²SCAN than its usual form), ferromagnetic fcc Co (lower in r²SCAN than its usual form) and diamond Si.", "Our list of phases has no other structure of this formula, so none was compared.", "r²SCAN puts the magnetic metals Cr, Fe and Co too low in energy beside many of their compounds, so one that has been made can seem unstable, most of all where that element is among its competing phases. In our tests, the formation energies of CoSb, Co₂P, Zr₂Co, HfCo₂, FeGe, FeSi and Cr₃Si lay about 0.1 to 0.2 eV per atom above measured ones, but those of Pt's alloys with Cr or Fe (CrPt₃, FePt, FePt₃ and Fe₃Pt) lay about as far below.", "r²SCAN can give a metal moments that are too large, or that the real one lacks, and can choose the wrong order."], "values": {"formation_energy_eV_per_atom": -0.921, "energy_above_hull_meV_per_atom": 0, "cohesive_energy_eV_per_atom": 6.04, "band_gap_eV": 0.0, "states_at_fermi_level_per_eV_per_atom": 0.37, "unenhanced_sommerfeld_coefficient_mJ_per_K2_per_mol_of_atoms": 0.86, "density_g_per_cm3": 6.0, "volume_Å3_per_atom": 16.47, "magnetic_order": "antiferromagnetic", "kind_of_order_is_decided_in_this_method": true, "net_moment_μB_per_formula_unit": 0.0, "dimensions_of_bonding": 3, "is_polar": false, "nearest_neighbours_Å": {"Co–Si": 2.25, "Si–Si": 2.41, "Zr–Si": 2.7}, "neighbours": {"Zr1": "7 Si at 2.70 to 3.18 Å, 4 Co (2 at 2.81, 1 at 2.89 and 1 at 2.97 Å) and 5 Zr at 3.30 to 3.60 Å", "Zr2": "7 Si at 2.76 to 2.93 Å and 8 Zr at 3.32 to 3.70 Å", "Zr3": "6 Si (3 at 2.73, 2 at 2.85 and 1 at 2.87 Å), 2 Co at 3.08 Å and 7 Zr at 3.32 to 3.70 Å", "Co": "4 Si (2 at 2.25, 1 at 2.34 and 1 at 2.40 Å), 6 Zr at 2.81 to 3.08 Å and 2 Co at 2.95 Å", "Si1": "3 Co (2 at 2.25 and 1 at 2.34 Å), 1 Si at 2.52 Å and 5 Zr (1 at 2.73, 2 at 2.82 and 2 at 2.85 Å)", "Si2": "2 Si at 2.41 and 2.45 Å (102° apart) and 7 Zr at 2.73 to 2.93 Å", "Si3": "1 Co at 2.40 Å, 1 Si at 2.45 Å and 7 Zr at 2.70 to 2.87 Å"}, "lowest_mixture_of_other_formulas": [{"formula": "Zr2CoSi2", "space_group": "C2/m", "share_of_atoms": 0.714, "formation_energy_eV_per_atom": -0.895, "structure_is_from": "the Materials Project"}, {"formula": "ZrSi", "space_group": "Cmcm", "share_of_atoms": 0.286, "formation_energy_eV_per_atom": -0.98, "structure_is_from": "the Materials Project"}], "energy_above_that_mixture_meV_per_atom": -2}, "structure": {"cell": {"a": 9.902, "b": 3.865, "c": 12.876, "beta": 110.57}, "sites": [["Zr", "4i", 0.0231, 0, 0.3794], ["Zr", "4i", 0.1051, 0, 0.9195], ["Zr", "4i", 0.2464, 0, 0.2263], ["Co", "4i", 0.2596, 0, 0.589], ["Si", "4i", 0.365, 0, 0.4526], ["Si", "4i", 0.3858, 0, 0.9246], ["Si", "4i", 0.4587, 0, 0.7616]], "relaxed_in": "r²SCAN", "before_relaxation": {"source": "a calculated one from the Alexandria database", "space_group": "C2/m", "cell": {"a": 9.983, "b": 3.859, "c": 12.875, "beta": 110.51}, "sites": [["Zr", "4i", 0.0214, 0, 0.3789], ["Zr", "4i", 0.1064, 0, 0.9199], ["Zr", "4i", 0.2465, 0, 0.2273], ["Co", "4i", 0.2607, 0, 0.5871], ["Si", "4i", 0.367, 0, 0.4521], ["Si", "4i", 0.3856, 0, 0.9243], ["Si", "4i", 0.4594, 0, 0.7615]]}}, "notes_on_the_results": {"notes": ["The relaxed crystal is itself among the listed phases, one from Alexandria."]}, "run_times": {"relaxation_and_ground_state": ["The learned potential PET-OMat, first guess at the structure, which DFT may not use (14 atoms): 9 s on 4 vCPUs (Intel Xeon).", "r²SCAN single point (14 atoms, 48 k-points, spin-polarised): 11 s on 16 vCPUs (AMD EPYC).", "r²SCAN single point (14 atoms, 432 k-points, spin-polarised): 57 s on 4 vCPUs (AMD EPYC 9R45).", "r²SCAN single point (14 atoms, 450 k-points, spin-polarised): 4 s on one H100 GPU.", "r²SCAN relaxation (14 atoms, 200 k-points, spin-polarised, 6 steps): 4 s on one H100 GPU.", "r²SCAN single point, 16 runs: from 13 s (14 atoms, 225 k-points, light settings) to 5.8 min (28 atoms, 225 k-points, spin-polarised) on 4 vCPUs, summing to 27 min.", "r²SCAN single point (14 atoms, 225 k-points, spin-polarised, light settings): 7.9 min on 4 vCPUs (Intel Xeon 6975P-C).", "r²SCAN relaxation (28 atoms, 80 k-points, spin-polarised, 5 steps): 40 s on 16 vCPUs (AMD EPYC).", "r²SCAN single point with band energies (28 atoms, 225 k-points, bands at 177 k-points, spin-polarised): 3.1 min on 16 vCPUs (Intel Xeon).", "Together these used 3.5 vCPU-hours and 8 s of an H100."]}}